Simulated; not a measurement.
{"formula": "Pd4Cu2Au3", "space_group": "C2/m", "property": "orbital make-up of the electronic states", "method": {"name": "r²SCAN, with Löwdin's projections of the states", "program": "our DFT code", "known_error": "In our tests on 61 crystals, our DFT code and VASP agreed within 0.05 eV on a centre and 1 point on a share nine times in ten, but another choice of orbitals often changes a share by 10 to 60% of itself, and typically moves a centre by 0.1 eV, or by 0.3 for an early metal's d and 0.7 for a metal's p."}, "notes": ["Our DFT code projects the states on free atoms' orbitals, made orthogonal by Löwdin's method, and our own script averages over energy, so counts and shares are approximate.", "A shell's centre is the mean energy of the middle 80% of its filled states, over all its element's atoms, and its marks are the means around their 10% and 90% points. Its count includes its share of the bonds, so a formally empty shell has one too.", "Energies are from the Fermi level, and states are counted down to −12 eV. A shell may have gaps between its marks, so its centre is a mean and needn't be a level. Weight in a distant band can pull a mark far out, and the centre too.", "Densities of states are of both spins, and are converged to about 5%, except beside narrow peaks and in dips. Those at the Fermi level are averaged over about 0.1 eV, so beside a steep edge they take in its tail.", "The rest of the states lies in shells that aren't named, such as most elements' outer s, or in no orbital, as between the atoms. Most metals' empty p shells aren't projected on, so their neighbours' counts and shares take in part of that weight.", "These states are calculated without spin–orbit coupling, which would split Au 5d."], "structure": {"cell": {"a": 11.609, "b": 2.834, "c": 8.501, "beta": 104.05}, "sites": [["Pd", "4i", 0.0088, 0, 0.329], ["Pd", "4i", 0.3298, 0, 0.1109], ["Cu", "4i", 0.3334, 0, 0.7851], ["Au", "2a", 0, 0, 0], ["Au", "4i", 0.3307, 0, 0.433]], "relaxed_in": "r²SCAN", "starting_structure": "a calculated one from the Alexandria database"}, "values": {"filled_shells": {"Pd 4d": {"electrons_per_atom": 9.4, "centre_eV": -2.3, "lower_mark_eV": -4.8, "upper_mark_eV": -0.6}, "Cu 3d": {"electrons_per_atom": 9.8, "centre_eV": -2.09, "lower_mark_eV": -3.7, "upper_mark_eV": -1.0}, "Au 5d": {"electrons_per_atom": 9.7, "centre_eV": -4.27, "lower_mark_eV": -5.9, "upper_mark_eV": -1.6}}, "states_at_the_fermi_level_per_eV_per_atom": 0.4, "mean_states_per_eV_per_atom_in_ranges_from_the_fermi_level": {"−1.5 to 0 eV": 1.59, "−0.3 to 0 eV": 0.63, "0 to 0.3 eV": 0.33, "0 to 1.5 eV": 0.29}, "shares_at_the_fermi_level_percent": {"Pd 4d": 61, "Au 5d": 8, "Cu 3d": 6, "the rest": 26}, "states_at_the_fermi_level_per_eV_per_atom_of_its_element": {"Pd 4d": 0.54, "Cu 3d": 0.1, "Au 5d": 0.095}}, "ground_state": {"method": "r²SCAN", "program": "our DFT code", "energy_above_hull_meV_per_atom": 35, "magnetic_order": "none"}, "notes_on_the_results": {"notes": ["Within 1.5 eV of the Fermi level the density of states, per eV and atom and averaged over about 0.1 eV, is highest (2.17) at −0.90 eV. Within 1.5 eV of the Fermi level it is lowest (0.25) at the upper end of that range."]}, "run_times": {"this_property": ["Our DFT code, r²SCAN single point with density of states (9 atoms, 845 k-points, 4,608-point k-mesh for the density of states): 77 s on 16 vCPUs (AMD EPYC)."]}}